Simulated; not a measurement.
{"formula": "MoMn4Al", "space_group": "F-43m", "property": "magnetic ordering temperature, exchange couplings and magnons", "method": {"name": "r²SCAN linear response, with a classical Monte Carlo", "program": "The DFT code and UppASD 6.0.2"}, "notes": ["The spins are turned slightly, with all the electrons free to relax, and the energy is mapped on E = −Σ J e·e over pairs of unit vectors, so a positive J favours parallel spins.", "The model leaves out anisotropy, which can hold a collinear order against a small gain.", "The Curie–Weiss temperature is much rougher than an ordering temperature, and can have the wrong sign where couplings compete.", "A coupling's neighbours are the number of such pairs that an atom of its first site has, on average.", "The remaining notes are on the crystal's structure and ground state.", "r²SCAN can give a metal moments that are too large, or that the real one lacks, and can choose the wrong order."], "caution": "Some of these results are doubtful; see the notes after them.", "values": {"neel_temperature_K": null, "mean_field_temperature_K": null, "curie_weiss_temperature_K": -1260, "model_keeps_the_order": false, "magnon_bandwidth_meV": null, "mean_spins_with_what_they_induce_μB": {"Mn": 2.16}, "chief_couplings": [{"pair": "Mn–Mn", "distance_Å": 2.41, "neighbours": 1, "spins": "opposed", "J_meV": -90.2}, {"pair": "Mn–Mn", "distance_Å": 2.41, "neighbours": 1, "spins": "opposed", "J_meV": -65.4}, {"pair": "Mn–Mn", "distance_Å": 2.41, "neighbours": 1, "spins": "parallel", "J_meV": -18.4}, {"pair": "Mn–Mn", "distance_Å": 2.43, "neighbours": 1, "spins": "opposed", "J_meV": -50.0}, {"pair": "Mn–Mn", "distance_Å": 2.43, "neighbours": 2, "spins": "half opposed", "J_meV": 28.2}, {"pair": "Mn–Mn", "distance_Å": 4.19, "neighbours": 2, "spins": "parallel", "J_meV": -24.8}, {"pair": "Mn–Mn", "distance_Å": 4.19, "neighbours": 4, "spins": "half opposed", "J_meV": -10.8}, {"pair": "Mn–Mn", "distance_Å": 4.19, "neighbours": 6, "spins": "33% opposed", "J_meV": 2.0}, {"pair": "Mn–Mn", "distance_Å": 4.84, "neighbours": 12, "spins": "67% opposed", "J_meV": {"from": -14.8, "to": 9.7}}, {"pair": "Mn–Mn", "distance_Å": 5.41, "neighbours": 12, "spins": "67% opposed", "J_meV": {"from": -19.4, "to": 3.3}}, {"pair": "Mn–Mn", "distance_Å": 6.41, "neighbours": 12, "spins": "33% opposed", "J_meV": {"from": -0.7, "to": 5.2}}]}, "structure": {"cell": {"a": 6.842}, "sites": [["Mo", "4a", 0, 0, 0], ["Mn", "16e", 0.6243, 0.6243, 0.6243], ["Al", "4c", 0.25, 0.25, 0.25]], "relaxed_in": "r²SCAN", "starting_structure": "a calculated one from the Alexandria database"}, "ground_state": {"method": "r²SCAN", "program": "dft", "energy_above_hull_meV_per_atom": 185, "magnetic_order": "antiferromagnetic"}, "notes_on_the_results": {"notes": ["In this calculation it is a metal.", "All of one atom's couplings add up to: Mn +144 meV. In such a sum each counts as positive where it favours this order. The model fades them out between 12 and 24 Å, and each sum is of the faded ones, though the chief couplings are given whole. Pairs that the crystal's symmetry relates have different couplings in this order, which no Heisenberg model on a rigid lattice would give. One cause may be that the order strains the cell, so that the pairs' lengths differ from those listed by up to 0.15 Å. The couplings are therefore averaged, and then add up to: Mn +73.5 meV. In the model, parallel spins lie 200 meV per spin above this order, with the structure held.", "Cooled in UppASD, the model ends in another collinear order, 27 meV per spin below this order. That gain is 42.5% of the cooled state's energy. In that state the Mn–Mn pairs at 2.41 Å that are opposed in this order have a mean cosine of 0.00, and the Mn–Mn pairs at 2.41 Å that are parallel in this order have a mean cosine of −1.00. That is for the averaged couplings. With those that were calculated, a small turn lowers this order's energy markedly, so a canted state or another order may lie lower.", "In a classical Monte Carlo (UppASD) the cooled state orders at 228 K, against 495 K in mean field. Since that state isn't the collinear order that was calculated, neither of its temperatures is given as a value. Couplings from small turns may not hold so far from the calculated order, so they suggest only that turning some spins would lower it.", "The response is on a k-mesh of 500 points, with a smearing of 0.1 eV.", "A metal's distant couplings converge slowly. In our test on 142 metals of up to 16 atoms, by the force theorem, a k-mesh 1.5 times as fine, with the couplings faded out by 36 Å, changed the mean-field temperature by a median 1%. It changed those stiffnesses and magnon speeds that we would give as values by a median 3%, and one in ten by over 14%, and it reversed the order's stability against small turns in 9 of the metals.", "The remaining notes are on the crystal's structure and ground state.", "In its magnetic order, a distortion strains the crystal by up to 1.6% and shifts atoms by up to 0.05 Å, which is averaged out in the structure that is given."]}, "run_times": {"this_property": ["r²SCAN single point (12 atoms, 96 k-points, spin-polarised, light settings): 15 s on 4 vCPUs (AMD EPYC).", "r²SCAN single point with exchange couplings (12 atoms, 500 k-points, spin-polarised): 39 min on 16 vCPUs (Intel Xeon).", "UppASD, classical Heisenberg Monte Carlo temperature scan with the model's ground state (8 spins and 11,456 couplings per cell, supercells of some thousands of spins): 11 min on 4 vCPUs (AMD EPYC).", "Together these used 11 vCPU-hours."]}}